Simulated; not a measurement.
{"formula": "YCr6Si6", "space_group": "Amm2", "property": "Bader charges", "method": {"name": "r²SCAN, with Bader's analysis of the density", "program": "our DFT code", "known_error": "In our tests on over 100 crystals, our DFT code's and VASP's mean charges of an element differed by 0.01 e in the median, and by about 0.3 e at most, in perchlorates, where our DFT code's match a calculation with all the electrons."}, "notes": ["Sites are numbered by element in the order of the structure's list, and are given only where an element's atoms differ by 0.05 e or more.", "A Bader charge is not an oxidation state: in a salt it's usually smaller, and in an alloy it also counts how the atoms share the space.", "Our own script averages the atoms' charges, and gives any maximum of the density on a bond between two like atoms of a non-metal or metalloid to those atoms.", "Electrons between the atoms, as in an electride, count as an atom's unless the density has a maximum there.", "The remaining notes are on the crystal's structure and ground state.", "r²SCAN puts the magnetic metals Cr, Fe and Co too low in energy beside many of their compounds, so one that has been made can seem unstable, most of all where that element is among its competing phases.", "A non-collinear magnetic order, of which none was calculated, may be lower.", "r²SCAN can give a metal moments that are too large, or that the real one lacks, and can choose the wrong order."], "structure": {"cell": {"a": 8.068, "b": 8.966, "c": 5.074}, "sites": [["Y", "2a", 0, 0, 0], ["Cr", "4c", 0.2501, 0, 0.4801], ["Cr", "8f", 0.2527, 0.2438, 0.2583], ["Si", "4c", 0.352, 0, 0.9746], ["Si", "4d", 0, 0.1649, 0.5076], ["Si", "4e", 0.5, 0.1587, 0.517]], "relaxed_in": "r²SCAN", "starting_structure": "a guess, made by putting other elements into a known structure and scaling its cell"}, "values": {"mean_charges_e": {"Y": 1.61, "Cr": 0.41, "Si": -0.68}, "charges_of_unlike_sites_e": {"Si1": -0.56, "Si2": -1.01, "Si3": -0.47}, "mean_basin_volumes_Å3": {"Y": 13.6, "Cr": 11.4, "Si": 16.9}}, "ground_state": {"method": "r²SCAN", "program": "our DFT code", "energy_above_hull_meV_per_atom": 110, "magnetic_order": "antiferromagnetic"}, "notes_on_the_results": {"notes": ["The remaining notes are on the crystal's structure and ground state.", "The crystal's relaxation began in space group P6/mmm with 13 atoms in the primitive cell, and didn't keep that symmetry."]}, "run_times": {"this_property": ["Our DFT code, r²SCAN single point with Bader charges (26 atoms, 240 k-points, spin-polarised): 1.7 min on 16 vCPUs (AMD EPYC)."]}}